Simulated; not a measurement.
{"series": "Monolayers with Te as an interstitial", "what_changes": "the host", "about": "These values are gathered from the members' own records, and the series may have further members that aren't given here. A pair of members is compared in the methods that have both. The methods disagree on it if two put it in opposite orders, each by more than any stated margin, and it's otherwise too close to tell if one is within that margin. Signs are counted likewise. A percentage is null where the mean size is within the margin. Agreement between methods doesn't show that they're right.", "quantities": [{"quantity": "the neutral defect's formation energy, with every element from its own phase, in eV", "methods_and_checks": ["Plane-wave DFT, of single defects or pairs in free-standing monolayers, in cells of 72 to 252 sites at Γ, with no spin–orbit coupling. Each charge's lowest shape and spin was searched for, and charged cells are corrected to a lone defect. HSE06, r²SCAN+rVV10 and rev-vdW-DF2 are relaxed on their own lattices. The screened hybrid, whose exact exchange follows the sheet's screening, is a single point on HSE06's structure. X_Y is X on a site of Y, v a vacancy, ad an adatom and i an interstitial. The levels missed their lab check, by about 15% of the gap against 12 that were measured on substrates, and ordered those no better than chance. HSE06's type of doping was right in 24 of 26 cases. No formation energy was checked against a measurement."], "members": [{"member": "Te_i in MoTe₂", "note": "At the charge 0 the same atoms were 2.2 eV lower as another defect, in HSE06, which isn't counted.", "HSE06": 3.32, "r²SCAN+rVV10": 3.42, "rev-vdW-DF2": 3.47}, {"member": "Te_i in GaTe", "note": "At the charge 0 the same atoms were 0.1 eV lower as another defect, in r²SCAN+rVV10, which isn't counted.", "HSE06": 1.32, "r²SCAN+rVV10": 1.45, "rev-vdW-DF2": 1.29}, {"member": "Te_i in WTe₂", "note": "At the charge 0 the same atoms were 2.4 eV lower as another defect, in HSE06, which isn't counted.", "HSE06": 3.56, "r²SCAN+rVV10": 3.52, "rev-vdW-DF2": 3.51}], "agreement": {"margin": 0.1, "all methods": {"on_each_member's_sign": {"agree": 3, "disagree": 0}, "on_each_pair's_order": {"agree": 2, "disagree": 0, "too_close_to_tell": 1}}, "r²SCAN+rVV10 against HSE06": {"on_each_member's_sign": {"agree": 3, "disagree": 0}, "on_each_pair's_order": {"agree": 2, "disagree": 0, "too_close_to_tell": 1}, "mean_difference": 0.0633, "mean_absolute_difference_as_percent_of_the_mean_size": 3.3, "mean_absolute_difference_in_changes_between_members_as_percent_of_their_mean_size": 7.6}, "rev-vdW-DF2 against HSE06": {"on_each_member's_sign": {"agree": 3, "disagree": 0}, "on_each_pair's_order": {"agree": 2, "disagree": 0, "too_close_to_tell": 1}, "mean_difference": 0.0233, "mean_absolute_difference_as_percent_of_the_mean_size": 2.8, "mean_absolute_difference_in_changes_between_members_as_percent_of_their_mean_size": 8.9}}}, {"quantity": "the (+1/0) level, in eV above the middle of each method's own gap", "methods_and_checks": ["Plane-wave DFT, of single defects or pairs in free-standing monolayers, in cells of 72 to 252 sites at Γ, with no spin–orbit coupling. Each charge's lowest shape and spin was searched for, and charged cells are corrected to a lone defect. HSE06, r²SCAN+rVV10 and rev-vdW-DF2 are relaxed on their own lattices. The screened hybrid, whose exact exchange follows the sheet's screening, is a single point on HSE06's structure. X_Y is X on a site of Y, v a vacancy, ad an adatom and i an interstitial. The levels missed their lab check, by about 15% of the gap against 12 that were measured on substrates, and ordered those no better than chance. HSE06's type of doping was right in 24 of 26 cases. No formation energy was checked against a measurement."], "members": [{"member": "Te_i in MoTe₂", "note": "HSE06's gap is 1.57 eV. At the charge 0 the same atoms were 2.2 eV lower as another defect, in HSE06, which isn't counted.", "HSE06": -0.39, "screened hybrid": -0.3, "r²SCAN+rVV10": -0.29, "rev-vdW-DF2": -0.17}, {"member": "Te_i in GaTe", "note": "HSE06's gap is 2.17 eV. At the charge 0 the same atoms were 0.1 eV lower as another defect, in r²SCAN+rVV10, which isn't counted.", "HSE06": -1.13, "screened hybrid": -1.12, "r²SCAN+rVV10": -1.08, "rev-vdW-DF2": -0.92}, {"member": "Te_i in WTe₂", "note": "HSE06's gap is 1.53 eV. At the charge 0 the same atoms were 2.4 eV lower as another defect, in HSE06, which isn't counted.", "HSE06": -0.33, "screened hybrid": -0.28, "r²SCAN+rVV10": -0.27, "rev-vdW-DF2": -0.18}], "agreement": {"margin": 0.1, "all methods": {"on_each_member's_sign": {"agree": 3, "disagree": 0}, "on_each_pair's_order": {"agree": 2, "disagree": 0, "too_close_to_tell": 1}}, "screened hybrid against HSE06": {"on_each_member's_sign": {"agree": 3, "disagree": 0}, "on_each_pair's_order": {"agree": 2, "disagree": 0, "too_close_to_tell": 1}, "mean_difference": 0.05, "mean_absolute_difference_as_percent_of_the_mean_size": 8.1, "mean_absolute_difference_in_changes_between_members_as_percent_of_their_mean_size": 10.0}, "r²SCAN+rVV10 against HSE06": {"on_each_member's_sign": {"agree": 3, "disagree": 0}, "on_each_pair's_order": {"agree": 2, "disagree": 0, "too_close_to_tell": 1}, "mean_difference": 0.07, "mean_absolute_difference_as_percent_of_the_mean_size": 11.4, "mean_absolute_difference_in_changes_between_members_as_percent_of_their_mean_size": 6.3}, "rev-vdW-DF2 against HSE06": {"on_each_member's_sign": {"agree": 3, "disagree": 0}, "on_each_pair's_order": {"agree": 2, "disagree": 0, "too_close_to_tell": 1}, "mean_difference": 0.193, "mean_absolute_difference_as_percent_of_the_mean_size": 31.4, "mean_absolute_difference_in_changes_between_members_as_percent_of_their_mean_size": 8.8}}}, {"quantity": "the (0/-1) level, in eV above the middle of each method's own gap", "methods_and_checks": ["Plane-wave DFT, of single defects or pairs in free-standing monolayers, in cells of 72 to 252 sites at Γ, with no spin–orbit coupling. Each charge's lowest shape and spin was searched for, and charged cells are corrected to a lone defect. HSE06, r²SCAN+rVV10 and rev-vdW-DF2 are relaxed on their own lattices. The screened hybrid, whose exact exchange follows the sheet's screening, is a single point on HSE06's structure. X_Y is X on a site of Y, v a vacancy, ad an adatom and i an interstitial. The levels missed their lab check, by about 15% of the gap against 12 that were measured on substrates, and ordered those no better than chance. HSE06's type of doping was right in 24 of 26 cases. No formation energy was checked against a measurement."], "members": [{"member": "Te_i in MoTe₂", "note": "HSE06's gap is 1.57 eV. At the charge 0 the same atoms were 2.2 eV lower as another defect, in HSE06, which isn't counted.", "HSE06": 0.48, "screened hybrid": 0.57, "r²SCAN+rVV10": 0.55, "rev-vdW-DF2": 0.57}, {"member": "Te_i in GaTe", "note": "HSE06's gap is 2.17 eV. At the charge -1 the carrier is lower when spread over the cell in r²SCAN+rVV10, where a higher state that holds it is counted. At the charge 0 the same atoms were 0.1 eV lower as another defect, in r²SCAN+rVV10, which isn't counted. In HSE06 the charge -1 is never the lowest (negative U).", "HSE06": 1.32, "screened hybrid": 1.25, "r²SCAN+rVV10": 1.25, "rev-vdW-DF2": 1.25}, {"member": "Te_i in WTe₂", "note": "HSE06's gap is 1.53 eV. At the charge 0 the same atoms were 2.4 eV lower as another defect, in HSE06, which isn't counted.", "HSE06": 0.61, "screened hybrid": 0.64, "r²SCAN+rVV10": 0.58, "rev-vdW-DF2": 0.59}], "agreement": {"margin": 0.1, "all methods": {"on_each_member's_sign": {"agree": 3, "disagree": 0}, "on_each_pair's_order": {"agree": 2, "disagree": 0, "too_close_to_tell": 1}}, "screened hybrid against HSE06": {"on_each_member's_sign": {"agree": 3, "disagree": 0}, "on_each_pair's_order": {"agree": 2, "disagree": 0, "too_close_to_tell": 1}, "mean_difference": 0.0167, "mean_absolute_difference_as_percent_of_the_mean_size": 7.9, "mean_absolute_difference_in_changes_between_members_as_percent_of_their_mean_size": 19.0}, "r²SCAN+rVV10 against HSE06": {"on_each_member's_sign": {"agree": 3, "disagree": 0}, "on_each_pair's_order": {"agree": 2, "disagree": 0, "too_close_to_tell": 1}, "mean_difference": -0.01, "mean_absolute_difference_as_percent_of_the_mean_size": 7.1, "mean_absolute_difference_in_changes_between_members_as_percent_of_their_mean_size": 16.7}, "rev-vdW-DF2 against HSE06": {"on_each_member's_sign": {"agree": 3, "disagree": 0}, "on_each_pair's_order": {"agree": 2, "disagree": 0, "too_close_to_tell": 1}, "mean_difference": 0.0, "mean_absolute_difference_as_percent_of_the_mean_size": 7.5, "mean_absolute_difference_in_changes_between_members_as_percent_of_their_mean_size": 19.0}}}]}